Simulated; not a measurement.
{"formula": "MgTi2In3", "space_group": "P4/mmm", "property": "plasma frequency and Fermi velocity", "method": {"name": "r²SCAN", "program": "The DFT code and BoltzTraP2 26.3.1", "known_error": "In our tests on 28 metals, its plasma frequencies missed the measured ones by 13% in the median and were mostly too high, most of all in the magnets Fe and FeSn, at 1.7 and 2.6 times the measured."}, "notes": ["BoltzTraP2 interpolated the bands from 180 irreducible k-points. The sums over the Fermi surface are at 300 K, without spin–orbit coupling. The plasma frequency is Drude's, unscreened. All electrons are taken to have one mean free path λ, which isn't calculated. Correlations that make electrons heavier are left out.", "These are the figures of the magnetic order that is given, and can change much with that order."], "caution": "The crystal's structure or ground state is in some doubt; see the notes after the results.", "structure": {"cell": {"a": 3.04, "c": 13.005}, "sites": [["Mg", "1a", 0, 0, 0], ["Ti", "2g", 0, 0, 0.3404], ["In", "1d", 0.5, 0.5, 0.5], ["In", "2h", 0.5, 0.5, 0.1782]], "relaxed_in": "r²SCAN", "starting_structure": "a calculated one from the Alexandria database"}, "values": {"plasma_frequency_eV": 3.29, "rms_fermi_velocity_1e5_m_per_s": 4.08, "resistivity_times_mean_free_path_1e-16_ohm_m2": 20.0, "lowest_plasma_frequency_eV": 2.46, "highest_plasma_frequency_eV": 3.64, "resistivity_times_mean_free_path_along_best_axis_1e-16_ohm_m2": 15.9, "resistivity_times_mean_free_path_along_worst_axis_1e-16_ohm_m2": 41.9}, "ground_state": {"method": "r²SCAN", "program": "dft", "energy_above_hull_meV_per_atom": 44, "magnetic_order": "antiferromagnetic"}, "notes_on_the_results": {"notes": ["The plasma frequency is 3.64 eV in the ab plane and 2.46 along c, with a root mean square of 3.29. On their own k-mesh, these sums have 0.50 states per eV and atom at the Fermi level.", "The resistivity times λ is 15.9 × 10⁻¹⁶ Ω m² in the ab plane and 41.9 along c, with a harmonic mean of 20.0.", "The remaining notes are on the crystal's structure and ground state.", "Only some starts reach its moments, and DFT often gives such a metal moments that the real one lacks, so this one's may not be real."]}, "run_times": {"this_property": ["r²SCAN single point with band energies, 3 runs (6 atoms, 768 k-points, spin-polarised): from 18 s (bands at 84 k-points) to 20 s (bands at 320 k-points) on 16 vCPUs (AMD EPYC), summing to 57 s.", "BoltzTraP2, band interpolation and Boltzmann transport, 2 runs (6 atoms, 8 bands): 5 s (84 irreducible k-points) and 5 s (180 irreducible k-points) on 4 vCPUs (AMD EPYC).", "Together these used 16 vCPU-minutes."]}}